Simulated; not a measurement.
{"formula": "Rb2CmF6", "space_group": "P-62m", "property": "relaxed structure and formation energy", "method": {"name": "r²SCAN", "program": "dft", "known_error": "On compounds of Pa to Cm in our tests, with or without rVV10, it missed over 50 measured formation enthalpies by 0.07 to 0.08 eV per atom and 147 volumes by 2.2% on average."}, "notes": ["DFT took every step of the relaxation. No distortion of lower symmetry was looked for, except any that an order of spins or orbitals brings, so the crystal may be unstable against one.", "The values with spin–orbit coupling rest on a further run, with no atom moved and the spins started along c. All the others leave it out. With Pa to Cm we haven't tested the coupling's effect on the formation energy against measurement, and it can differ much between functionals and between programs.", "The hull is built from a list of measured and predicted phases of these elements, in the same method. Most of those were relaxed by a learned potential and then loosely by DFT, which in a few left the potential's cell as it was.", "In our tests the cohesive energies of Th to Cm missed by up to 1 eV per atom.", "The density takes Cm's mass number as 247.", "A label such as F1 counts that element's sites, in the structure's order.", "The formation energy is relative to bcc Rb, antiferromagnetic distorted double hcp Cm and F₂ molecules.", "Nearly all the compounds of Cm from which the hull is built are copies of like elements' compounds, so a missing competing phase is likelier than usual.", "A partly filled 5f shell has several states in r²SCAN, and a calculation can end in one that is up to 0.1 eV per atom above the lowest, with another gap and another ranking of the magnetic orders.", "The moments on curium are the spins alone, without the orbital moment, which opposes the spin and is usually as large or larger. The real moments on curium, and their order, may be quite different, or they may vanish.", "Curium has no stable isotope, so this crystal is radioactive.", "Its two gaps alone don't show whether spin–orbit coupling has inverted the bands.", "With spin–orbit coupling a gap in r²SCAN is usually too narrow, unless the bands are inverted, so it needn't be nearer the real one than the gap without.", "r²SCAN can choose the wrong magnetic order, or give one to a crystal that really has none."], "caution": "Some of these results are doubtful; see the notes after them.", "values": {"formation_energy_eV_per_atom": -3.31, "energy_above_hull_meV_per_atom": 31, "cohesive_energy_eV_per_atom": 4.48, "band_gap_eV": 0.26, "gap_is_direct": false, "least_direct_gap_eV": 0.28, "density_g_per_cm3": 5.97, "volume_Å3_per_atom": 16.43, "magnetic_order": "ferromagnetic", "kind_of_order_is_decided_in_this_method": false, "net_moment_μB_per_formula_unit": 6.0, "formation_energy_with_spin_orbit_eV_per_atom": -3.342, "band_gap_with_spin_orbit_eV": 0.15, "dimensions_of_bonding": 3, "is_polar": false, "nearest_neighbours_Å": {"Cm–F": 2.22, "Rb–F": 2.75}, "neighbours": {"Rb": "9 F (3 at 2.75 and 6 at 2.94 Å)", "Cm": "9 F (3 at 2.22 and 6 at 2.36 Å)", "F1": "2 Cm at 2.36 Å (102° apart) and 2 Rb at 2.75 Å", "F2": "1 Cm at 2.22 Å and 4 Rb at 2.94 Å"}, "shortest_distances_of_other_pairs_Å": {"Rb–Rb": 3.68, "Cm–Cm": 3.68}}, "structure": {"cell": {"a": 6.809, "c": 3.683}, "sites": [["Rb", "2c", "1/3", "2/3", 0], ["Cm", "1b", 0, 0, 0.5], ["F", "3f", 0.2172, 0, 0], ["F", "3g", 0.6736, 0, 0.5]], "relaxed_in": "r²SCAN", "before_relaxation": {"source": "a guess, made by putting other elements into another crystal's structure, with its cell estimated from like compounds, by learned potentials and a fit to DFT's volumes", "space_group": "P-62m", "cell": {"a": 6.741, "c": 3.681}, "sites": [["Rb", "2c", "1/3", "2/3", 0], ["Cm", "1b", 0, 0, 0.5], ["F", "3f", 0.2166, 0, 0], ["F", "3g", 0.6706, 0, 0.5]]}}, "notes_on_the_results": {"notes": ["Through its 9 F, Cm shares faces with 2 Cm. That count leaves out Rb.", "The crystal lies 31 meV per atom above another structure of this formula, one built by analogy with a form of Rb₂TbF₆, in space group C2/c. That structure has a formation energy of −3.341 eV per atom and 17.2 Å³ per atom, and is listed with 18 atoms in its primitive cell. On its own mesh of k-points, that structure's gap is 0.3 eV in r²SCAN (a full calculation may find another magnetic order, and a gap that differs by about 1 eV).", "The relaxed crystal is itself among the listed phases, one built by analogy with a form of Rb₂ThF₆.", "The magnetic order is undecided, since the lowest states are too close to rank with confidence.", "A distortion to a lower symmetry strains the crystal by up to 0.8% and shifts atoms by up to 0.05 Å, which is averaged out in the structure that is given. Before that averaging, Cm has 9 F at 2.21 to 2.37 Å.", "The band gap is indirect, from M to L. Both edges of the gap belong to the majority spin. The least direct gap within one spin lies at M. r²SCAN puts the filled 5f levels of curium too high and the empty ones too low, so the real gap may be much wider than r²SCAN's, as it was by 1.5 to 2 eV in our tests of three dioxides.", "The lowest mixture of other formulas isn't listed, since one of its compounds is held out so that predictions can be checked on it. It counts in the hull as any other does."]}, "run_times": {"relaxation_and_ground_state": ["r²SCAN single point, 17 runs (spin-polarised): from 15 s (9 atoms, 112 k-points, light settings) to 2.1 min (9 atoms, 896 k-points) on 4 vCPUs (Intel Xeon), summing to 16 min.", "r²SCAN single point, 11 runs (spin-polarised): from 21 s (18 atoms, 120 k-points, light settings) to 11 min (36 atoms, 144 k-points) on 16 vCPUs (Intel Xeon), summing to 21 min.", "r²SCAN relaxation, 7 runs (spin-polarised): from 24 s (9 atoms, 240 k-points, 2 steps) to 45 min (36 atoms, 144 k-points, 10 steps) on 16 vCPUs (Intel Xeon), summing to 93 min.", "r²SCAN single point with band energies (9 atoms, 240 k-points, bands at 140 k-points, spin-polarised): 40 s on 16 vCPUs (Intel Xeon).", "r²SCAN single point with band energies, 2 runs (9 atoms, spin-polarised): 61 s (105 k-points, bands at 12 k-points) and 1.8 min (240 k-points, bands at 17 k-points) on 4 vCPUs (Intel Xeon).", "r²SCAN+SOC single point with band energies, 2 runs (9 atoms, 105 k-points): 98 s (bands at 12 k-points) and 2.8 min (with a search for the band edges over many further k-points) on 16 vCPUs (Intel Xeon).", "Together these used 33 vCPU-hours."]}}